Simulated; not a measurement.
{"formula": "Ca2SnO4", "space_group": "Pbam", "property": "core-level shift in X-ray photoemission", "of": {"line": "O 1s", "reference": "IrO₂, in space group 136"}, "method": {"name": "r²SCAN without spin–orbit coupling, with a core electron taken out of one atom in a supercell of 56 atoms, and the valence electrons relaxed (ΔSCF). Our own script subtracts the reference crystal's result", "program": "VASP 6.6.1, with our DFT code and pydefect 0.10.1 for a charged supercell's images", "known_error": "In our tests on 16 lines of oxides with a gap, 11 shifts were 0.4 to 1.5 eV above the measured ones, by 1.1 on average, and the others, which were Ti's and those of the narrow-gap Bi₂O₂Se, were up to 0.8 below them."}, "notes": ["The hole leaves the supercell charged. The screening part includes a correction of +0.62 eV for its periodic images, with the electrons' permittivity of 3.6 to 3.8 that our DFT code gives in r²SCAN.", "Counted from the valence band's top, as the known error's measurements of such crystals are too, a shift tells as much of that top as of the atom's charge. Counted from the Fermi level, as most spectra are, the line would lie higher by up to that top's real distance from the conduction band. The top is r²SCAN's, whose error differs between kinds of state, so a small shift between two crystals with unlike tops may be the functional's.", "The sites of O are numbered as the structure lists them, and a value without a site is the mean over its atoms.", "A positive shift is a higher binding energy than the reference's. The initial-state part is from the level's depth in the ground state, and the screening part is positive where the hole is screened less well than in the reference. Satellites, vibrations and surfaces are left out.", "The level's depth is from the crystal's own cell, and the screening part from two runs of the supercell with the same settings, with the hole and without. There the hole's atom is a species of its own, and the others may have softer PAW files.", "The reference was calculated at its measured structure.", "The remaining notes are on the crystal's structure and ground state.", "The gap in r²SCAN is typically 20 to 30% too narrow, by our tests."], "structure": {"cell": {"a": 5.743, "b": 9.717, "c": 3.266}, "sites": [["Ca", "4g", 0.0702, 0.3184, 0], ["Sn", "2b", 0, 0, 0.5], ["O", "4g", 0.2274, 0.0483, 0], ["O", "4h", 0.1357, 0.8073, 0.5]], "relaxed_in": "r²SCAN", "starting_structure": "a measured one from the Crystallography Open Database"}, "values": {"binding_energy_from_the_valence_band_top_eV": 527.6, "binding_energy_shift_eV": -2.4, "initial_state_part_eV": -4.08, "screening_part_eV": 1.68, "binding_energy_from_the_valence_band_top_by_site_eV": {"O1": 527.69, "O2": 527.51}, "binding_energy_shift_by_site_eV": {"O1": -2.31, "O2": -2.49}, "initial_state_part_by_site_eV": {"O1": -3.89, "O2": -4.27}, "screening_part_by_site_eV": {"O1": 1.58, "O2": 1.79}, "counted_from": "the valence band's top", "reference_counted_from": "the Fermi level"}, "ground_state": {"method": "r²SCAN", "program": "our DFT code", "energy_above_hull_meV_per_atom": 0, "magnetic_order": "none"}, "run_times": {"this_property": ["Our DFT code, r²SCAN DFPT permittivity and Born charges with their ground state (14 atoms, 60 k-points, further k-points of its own for the field's response): 21 s on 16 vCPUs (Intel Xeon).", "pydefect, image-charge correction: 2 s on 4 vCPUs (AMD EPYC).", "Its runs, timed or not, include those on its reference."]}}